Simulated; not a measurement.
{"formula": "InAl3P4", "space_group": "P-43m", "property": "a dopant's or impurity's charge states, levels and formation energy", "of": {"defect": "interstitial Au"}, "series": ["Guests between the atoms in InAl3P4 (P-43m)", "Au between the atoms in different crystals"], "results": {"r²SCAN": {"method": {"name": "r²SCAN supercell at one k-point, searched from several starting structures in PBEsol, corrected for its size, and set against HSE06's band edges, with the energies of the states that are stable or nearly so from a larger supercell of 96 atoms", "program": "VASP 6.6.1 for the supercells and the alignment of the band edges, and our DFT code for the host's permittivities, gap in HSE06 and competing phases, with our own scripts for the search, the relaxations and the size correction", "known_error": "As it's run here, against 10 measured levels of interstitials (all in Si or Ge), this method was 0.08 eV off on average, or 7% of the gap (18% at worst), where guessing mid-gap is 27% off. Any that it didn't find in the gap (2) count as at its edge. That passed our mark. As it's run here, against 33 measured levels of 4d and 5d metals on a site (21 in Si or Ge), this method was 0.18 eV off on average, or 14% of the gap (35% at worst), and mostly too high, where guessing mid-gap is 26% off. Any that it didn't find in the gap (5) count as at its edge. That passed our mark. The tests of the method as it's run here weren't blind: the calculation, and our rules for which values count, were refined after results on those cases had been seen, though nothing was fitted to them. Formation energies were checked only for 8 interstitial 3d metals in Si, and were 0.43 eV (16%) from measured ones on average, and mostly too low.", "formation_energies": "They are VASP's, all raised by 0.03 eV, which is our DFT code's difference from it on single points at a charge of +1, each with its own elements. That is because VASP's PAW files here are lighter."}, "values": {"host_band_gap_in_HSE06_eV": 2.4, "stable_charges": [1, 0, -1], "transition_levels": [{"charges": "+1/0", "above_valence_band_eV": 1.78, "below_conduction_band_eV": 0.62}, {"charges": "0/-1", "above_valence_band_eV": 2.16, "below_conduction_band_eV": 0.24}], "formation_energy_with_fermi_level_at_valence_band_top_eV": {"+2": 1.3, "+1": 1.15, "0": 2.92, "-1": 5.09}, "formation_energy_with_fermi_level_in_mid_gap_eV": 2.35, "growth_for_these_energies": {"favours_the_defect": "most", "chemical_potentials_from_elements_at_0_K_eV": {"Au": -0.06}, "in_equilibrium_with": ["the phases into which the crystal would decompose, in its place", "solid AuP from Alexandria", "solid AuIn from our own calculations", "solid InP from the Materials Project"]}, "unpaired_electrons": {"+1": 0, "0": 1, "-1": 0}}, "bader_charges": {"method": "Bader's partition of r²SCAN's density in our DFT code, on VASP's structures and spins, in units of e. They are usually much smaller than formal charges.", "by_the_cell's_charge": {"+1": {"guest": -0.64, "nearest_neighbours": [{"element": "Al", "count": 1, "mean_charge": 2.18, "in_the_perfect_crystal": 2.2}, {"element": "P", "count": 2, "mean_charge": -1.4, "in_the_perfect_crystal": -1.89}]}, "0": {"guest": -0.57, "nearest_neighbours": [{"element": "Al", "count": 1, "mean_charge": 1.74, "in_the_perfect_crystal": 2.2}, {"element": "P", "count": 2, "mean_charge": -1.39, "in_the_perfect_crystal": -1.89}]}, "−1": {"guest": -0.56, "nearest_neighbours": [{"element": "Al", "count": 1, "mean_charge": 1.43, "in_the_perfect_crystal": 2.2}, {"element": "P", "count": 2, "mean_charge": -1.39, "in_the_perfect_crystal": -1.89}]}}}, "second_code": {"method": "Our DFT code repeated the stable states in r²SCAN as single points on VASP's structures and spins, with its own PAW files and its own energies of the elements. It then searched each for a lower electronic state, with the spin free and the atoms held. The structures, the band edges, any change in a larger supercell and any hydrogen-like estimate are taken from the first calculation, so those aren't checked.", "levels_above_valence_band": {"(+1/0)": {"VASP_eV": 1.78, "dft_eV": 1.78, "difference_as_percent_of_the_gap": 0.2}, "(0/−1)": {"VASP_eV": 2.16, "dft_eV": 2.16, "difference_as_percent_of_the_gap": -0.1}}, "formation_energy_from_the_elements_in_mid_gap": {"VASP_eV": 2.26, "dft_eV": 2.29, "difference_as_percent": 1.2}, "search_by_charge": {"+1": "It found no state more than 0.05 eV lower.", "0": "It found no state more than 0.05 eV lower.", "−1": "It found no state more than 0.05 eV lower."}}, "g0w0": {"method": "Our DFT code ran G₀W₀ from r²SCAN, without spin–orbit coupling, on the host's own cell, with a k-mesh of 3×3×3, and on the defect's closed shells, with the supercell's 48 sites and one k-point. A closed shell's quasiparticle gives the level with the atoms held, and our own code corrects that for the cell's size, taking its charge as a point. VASP's energy of the relaxation that follows is added where an electron leaves, and subtracted where one arrives. A level that takes several electrons at once is the mean of its steps. These levels weren't converged in the cell's size or checked against measurements, and a d or f level can depend strongly on the functional from which G₀W₀ starts.", "host's_gap_eV": 2.68, "levels": {"(+1/0)": {"r²SCAN's_level_as_percent_of_HSE06's_gap": 74, "G₀W₀'s_level_above_its_valence_band_eV": 1.95, "as_percent_of_its_gap": 73, "steps": [{"from_charge": 1, "to_charge": 0, "G₀W₀'s_level_with_the_atoms_held_eV": 2.37, "r²SCAN's_relaxation_energy_eV": 0.47, "change_in_a_larger_supercell_eV": 0.05}]}, "(0/−1)": {"r²SCAN's_level_as_percent_of_HSE06's_gap": 90, "G₀W₀'s_level_above_its_valence_band_eV": 2.25, "as_percent_of_its_gap": 84, "steps": [{"from_charge": -1, "to_charge": 0, "G₀W₀'s_level_with_the_atoms_held_eV": 1.88, "r²SCAN's_relaxation_energy_eV": 0.33, "change_in_a_larger_supercell_eV": 0.04}]}}}}, "HSE06": {"method": {"name": "HSE06 supercell at one k-point, with the atoms relaxed from where r²SCAN left them after a search in PBEsol, and corrected for its size, with r²SCAN's changes of energy in a larger supercell of 96 atoms", "program": "Our DFT code, after the semilocal runs in VASP 6.6.1, with our own scripts for the search, the relaxations and the size correction", "known_error": "As it's run here, against 9 measured levels of interstitials (all in Si or Ge), this method was 0.13 eV off on average, or 12% of the gap (28% at worst), where guessing mid-gap is 26% off. Any that it didn't find in the gap (2) count as at its edge. That missed our pass mark, since it lacked over a fifth of the levels. It gave no value for 1 more. As it's run here, against 33 measured levels of 4d and 5d metals on a site (21 in Si or Ge), this method was 0.12 eV off on average, or 10% of the gap (32% at worst), and mostly too high, where guessing mid-gap is 26% off. Any that it didn't find in the gap (6) count as at its edge. That passed our mark. The tests of the method as it's run here weren't blind: the calculation, and our rules for which values count, were refined after results on those cases had been seen, though nothing was fitted to them."}, "values": {"host_band_gap_eV": 2.4, "stable_charges": [1, 0, -1], "transition_levels": [{"charges": "+1/0", "above_valence_band_eV": 1.79, "below_conduction_band_eV": 0.61}, {"charges": "0/-1", "above_valence_band_eV": 2.1, "below_conduction_band_eV": 0.31}], "capture_of_a_carrier": {"charge_before": 0, "captures": "hole", "zero_phonon_line_eV": 1.79, "relaxation_energy_eV": 0.46, "mean_phonon_energy_meV": 28, "huang_rhys_factor": 16.5, "classical_barrier_to_nonradiative_capture_eV": 0.97, "emission_peak_if_radiative_eV": 1.33, "emission_width_at_300_K_eV": 0.38}}}, "DD-RSH-CAM": {"method": {"name": "DD-RSH-CAM supercell at one k-point, with the atoms relaxed from where r²SCAN left them after a search in PBEsol, and corrected for its size, with r²SCAN's changes of energy in a larger supercell of 96 atoms", "program": "Our DFT code, after the semilocal runs in VASP 6.6.1, with our own scripts for the search, the relaxations and the size correction", "known_error": "As it's run here, against 9 measured levels of interstitials (all in Si or Ge), this method was 0.23 eV off on average, or 20% of the gap (54% at worst), and mostly too high, where guessing mid-gap is 26% off. Any that it didn't find in the gap (2) count as at its edge. That missed our pass mark, since it lacked over a fifth of the levels. It gave no value for 1 more. As it's run here, against 31 measured levels of 4d and 5d metals on a site (21 in Si or Ge), this method was 0.17 eV off on average, or 13% of the gap (32% at worst), and mostly too high, where guessing mid-gap is 25% off. Any that it didn't find in the gap (6) count as at its edge. That passed our mark. It gave no value for 2 more. The tests of the method as it's run here weren't blind: the calculation, and our rules for which values count, were refined after results on those cases had been seen, though nothing was fitted to them."}, "values": {"host_band_gap_eV": 2.55, "stable_charges": [1, 0, -1], "transition_levels": [{"charges": "+1/0", "above_valence_band_eV": 1.87, "below_conduction_band_eV": 0.68}, {"charges": "0/-1", "above_valence_band_eV": 2.16, "below_conduction_band_eV": 0.38}], "capture_of_a_carrier": {"charge_before": 0, "captures": "hole", "zero_phonon_line_eV": 1.87, "relaxation_energy_eV": 0.45, "mean_phonon_energy_meV": 28, "huang_rhys_factor": 16.3, "classical_barrier_to_nonradiative_capture_eV": 1.11, "emission_peak_if_radiative_eV": 1.42, "emission_width_at_300_K_eV": 0.38}}}}, "formation_energy_from_the_elements_in_mid_gap": {"about": "The guest comes from its element at 0 K, and any atom that it replaces returns to its own, so no compound limits their chemical potentials. The Fermi level is in the middle of HSE06's gap, and each method has its own lowest charge there. The elements have r²SCAN's structures and magnetic orders in each method, but for weak moments and moves worth under 0.05 eV, and any change that r²SCAN found in a larger supercell is added in each. Unless it's noted otherwise, the r²SCAN and rev-vdW-DF2 values are VASP's, shifted by our DFT code's difference from it on single points in r²SCAN. The HSE06 value comes from the same code and supercells as its levels, with no dispersion forces. The rev-vdW-DF2 value comes from single points in VASP on r²SCAN's structures and spins, at each charge within 0.5 eV of the lowest in r²SCAN. HSE06's and rev-vdW-DF2's formation energies haven't been checked against measurements.", "r²SCAN": {"program": "VASP, shifted towards our DFT code", "charge": 1, "energy_eV": 2.29}, "HSE06": {"program": "our DFT code", "charge": 1, "energy_eV": 2.27, "by_charge_with_fermi_level_at_valence_band_top_eV": {"+1": 1.07, "0": 2.87, "−1": 4.96}}, "rev-vdW-DF2": {"program": "VASP, shifted towards our DFT code", "charge": 1, "energy_eV": 2.34}, "agreement": {"on_the_sign": "they agree", "spread_eV": 0.07, "spread_as_percent_of_the_mean_size": 3}}, "explaining_quantities": {"about": "These are for the first supercell, and the charges that came out stable, except those whose energy is only an estimate. Each functional relaxes from the last one's structure, and stops once it's predicted to gain under 8 meV more (16 in r²SCAN, after its first step), so distances may be a few hundredths of an Å off its own minimum, or still the last one's. One k-point can split bonds that should be equal, by as much as 6% for a soft centre in a narrow gap, and so a splitting of that size doesn't show a real distortion. A guest's move off its site may be false too. Orbitals are Kohn–Sham ones at the supercell's one k-point, which misses the band edges, and count from that functional's own valence-band top with no correction for the cell's charge, so they aren't transition levels. The nearest atoms needn't all be bonded.", "host_band_edges_on_r²SCAN's_structure_with_the_mean_potentials_aligned": {"r²SCAN": {"valence_band_top_eV": 0.0, "conduction_band_bottom_eV": 2.06}, "HSE06": {"valence_band_top_eV": -0.28, "conduction_band_bottom_eV": 2.12}}, "host_static_permittivity_in_r²SCAN_principal_values": [10.2, 10.2, 10.2], "r²SCAN": {"moments_and_shares": "within VASP's atomic spheres", "by_charge": {"+1": {"nearest_atoms_Å": {"P": [2.29, 2.38], "Al": [2.35, 2.98]}, "largest_move_of_a_host_atom_Å": 0.72, "the_cell's_moment_μB": 0, "highest_filled_orbital": {"eV": -0.31, "percent_on_the_guest": 14}, "lowest_empty_orbital": {"eV": 2.05, "percent_on_the_guest": 8}}, "0": {"nearest_atoms_Å": {"P": [2.29, 2.33], "Al": [2.42, 3.14]}, "largest_move_of_a_host_atom_Å": 1.14, "the_cell's_moment_μB": 1, "moment_on_the_guest_μB": 0.0, "highest_filled_orbital": {"eV": 1.22, "percent_on_the_guest": 2}, "lowest_empty_orbital": {"eV": 2.07, "percent_on_the_guest": 4}}, "-1": {"nearest_atoms_Å": {"P": [2.3, 2.32], "Al": [2.47, 3.2]}, "largest_move_of_a_host_atom_Å": 1.31, "the_cell's_moment_μB": 0, "highest_filled_orbital": {"eV": 1.37, "percent_on_the_guest": 1}, "lowest_empty_orbital": {"eV": 2.43, "percent_on_the_guest": 8}}}}, "HSE06": {"moments_and_shares": "Hirshfeld's and Voronoi's, in our DFT code", "by_charge": {"+1": {"nearest_atoms_Å": {"P": [2.3, 2.38, 2.98], "Al": [2.37]}, "largest_move_of_a_host_atom_Å": 0.72, "the_cell's_moment_μB": 0, "highest_filled_orbital": {"eV": -0.36, "percent_on_the_guest": 7}, "lowest_empty_orbital": {"eV": 2.41, "percent_on_the_guest": 3}}, "0": {"nearest_atoms_Å": {"P": [2.3, 2.33], "Al": [2.43, 3.16]}, "largest_move_of_a_host_atom_Å": 1.16, "the_cell's_moment_μB": 1, "moment_on_the_guest_μB": 0.01, "highest_filled_orbital": {"eV": 1.34, "percent_on_the_guest": 1}, "lowest_empty_orbital": {"eV": 2.39, "percent_on_the_guest": 1}}, "-1": {"nearest_atoms_Å": {"P": [2.31, 2.33], "Al": [2.49, 3.2]}, "largest_move_of_a_host_atom_Å": 1.31, "the_cell's_moment_μB": 0, "highest_filled_orbital": {"eV": 1.43, "percent_on_the_guest": 1}, "lowest_empty_orbital": {"eV": 2.8, "percent_on_the_guest": 4}}}}, "DD-RSH-CAM": {"moments_and_shares": "Hirshfeld's and Voronoi's, in our DFT code", "by_charge": {"+1": {"nearest_atoms_Å": {"P": [2.31, 2.39, 2.98], "Al": [2.37]}, "largest_move_of_a_host_atom_Å": 0.73, "the_cell's_moment_μB": 0, "highest_filled_orbital": {"eV": -0.37, "percent_on_the_guest": 6}, "lowest_empty_orbital": {"eV": 2.58, "percent_on_the_guest": 2}}, "0": {"nearest_atoms_Å": {"P": [2.3, 2.34], "Al": [2.43, 3.16]}, "largest_move_of_a_host_atom_Å": 1.16, "the_cell's_moment_μB": 1, "moment_on_the_guest_μB": 0.01, "highest_filled_orbital": {"eV": 1.33, "percent_on_the_guest": 1}, "lowest_empty_orbital": {"eV": 2.54, "percent_on_the_guest": 1}}, "-1": {"nearest_atoms_Å": {"P": [2.32, 2.33], "Al": [2.49, 3.2]}, "largest_move_of_a_host_atom_Å": 1.32, "the_cell's_moment_μB": 0, "highest_filled_orbital": {"eV": 1.42, "percent_on_the_guest": 1}, "lowest_empty_orbital": {"eV": 2.97, "percent_on_the_guest": 4}}}}}, "structure": {"host": {"relaxed_in": "r²SCAN", "relaxed_by": "our DFT code", "cell": {"a": 5.579}, "sites": [["In", "1a", 0, 0, 0], ["Al", "3c", 0, 0.5, 0.5], ["P", "4e", 0.261, 0.261, 0.261]], "starting_structure": "an ordered model of a disordered alloy, made by putting other elements into a structure from the Materials Project or the Crystallography Open Database and relaxing it with the learned potential PET-OMat"}, "defect_in_r²SCAN": {"supercell_vectors_Å": [[-5.579, -5.579, 5.579], [-5.579, 5.579, 5.579], [-5.579, 0.0, -11.159]], "the_16_nearest_atoms_from_the_guest_by_charge_Å": {"+1": [["P", 1.63, -0.01, -1.61], ["Al", -0.43, 2.27, 0.44], ["P", -1.66, 0.3, 1.68], ["Al", -0.13, -1.06, -2.78], ["P", -1.48, -2.3, -1.18], ["P", 1.19, -2.29, 1.49], ["Al", 2.79, -1.06, 0.14], ["Al", -3.01, -0.99, 0.15], ["Al", -0.14, -0.99, 3.03], ["Al", -0.14, -3.76, 0.16], ["P", -1.56, 3.41, -1.21], ["P", 1.23, 3.4, 1.58], ["In", 2.69, 1.95, -2.69], ["In", -2.92, 1.8, -2.62], ["In", 2.64, 1.8, 2.94], ["P", -1.48, 0.36, -4.09]], "0": [["P", 1.59, -0.35, -1.6], ["P", -1.65, -0.21, 1.64], ["Al", -0.7, 2.21, 0.68], ["Al", 2.79, -1.44, 0.09], ["Al", -0.1, -1.44, -2.81], ["P", 1.24, -2.69, 1.43], ["Al", -0.1, -1.42, 2.96], ["Al", -2.97, -1.43, 0.09], ["P", -1.44, -2.69, -1.26], ["P", 1.31, 3.07, 1.52], ["P", -1.52, 3.07, -1.32], ["Al", -0.09, -4.13, 0.07], ["In", 2.66, 1.43, 2.87], ["In", 2.74, 1.54, -2.75], ["In", -2.87, 1.43, -2.67], ["P", 4.13, -0.02, 1.44]], "-1": [["P", 1.61, -0.37, -1.61], ["P", -1.61, -0.42, 1.62], ["Al", -0.71, 2.25, 0.73], ["Al", 2.83, -1.5, 0.05], ["Al", -0.05, -1.5, -2.83], ["Al", -2.91, -1.56, 0.05], ["Al", -0.04, -1.55, 2.92], ["P", 1.31, -2.78, 1.38], ["P", -1.38, -2.78, -1.32], ["P", -1.42, 3.01, -1.38], ["P", 1.39, 3.01, 1.45], ["In", -2.8, 1.37, -2.69], ["In", -2.68, 1.64, 2.69], ["In", 2.71, 1.37, 2.81], ["Al", 0.0, -4.22, 0.0], ["In", 2.81, 1.47, -2.8]]}}}, "notes": {"on all the methods": ["Charges from +3 to −1 were calculated, in a supercell of 48 atoms whose images lie 9.7 Å apart. There, at one mean-value k-point, away from Γ, VASP relaxed 123 defect structures with PBEsol, and then, with r²SCAN, the best at each charge that the defect held. A relaxation stops, often at its first step in the second functional, once it is predicted to gain under 4 meV more in the first or 8 meV in the second (16 after its first step), and that gain is counted. One that runs out of steps may have up to 50 meV left. The size correction (after Kumagai and Oba) uses a static permittivity of 10.2. Of the structures in PBEsol, 84 began from random places, at charges of +2, +1, 0 and −1. An earlier best structure at each such charge was also relaxed further in PBEsol, towards a tolerance of 0.2 meV. Where PBEsol left other forms near the best there, the lowest few were relaxed in r²SCAN too. Last, five in PBEsol began from the best structure of a nearby charge. That stage, with its finds carried to nearby charges, lowered the first supercell's own state by 0.19 eV at +3, 0.49 eV at +2, 0.06 eV at +1, 0.31 eV at 0 and 0.38 eV at −1. Since the first supercell's size can decide between close structures, one more of them, at a charge of −1, was relaxed in r²SCAN in a larger one too. No clearly lower state came of that.", "Only its likeliest places and some random ones were calculated, so a lower one may have been missed.", "A guest that takes a host atom's site, and leaves that atom between the others, can count as this defect too, but the search often misses such forms. The values aren't compared with those of the two as separate defects, which may cost less.", "Only the nearest neighbours are listed, so longer bonds may be left out.", "Every value leaves out spin–orbit coupling, which in r²SCAN narrows the host's gap by 0.04 eV (2%). It is strong in the 5d shell of Au, so any level or spin that involves that shell is less sure.", "The host was relaxed with its symmetry kept. On a coarser k-mesh that both codes took, VASP's gap with the supercell's PAW files differs from our DFT code's in HSE06 by +0.001 eV (+0.1%), and in DD-RSH-CAM by +0.004 eV (+0.1%).", "DD-RSH-CAM's share of exact exchange comes from the electronic permittivity in r²SCAN, and wasn't made self-consistent. Fitted to the screening in the random-phase approximation on r²SCAN's bands, its inverse range is 1.23 Å⁻¹.", "The search can still miss a lower structure. In 91 settled defects of a random sample, twelve further random starting structures at each charge that they held lowered the least energy at some Fermi level by over 0.1 eV in 11, in r²SCAN's first supercell. The median of those falls was 0.4 eV (17% of the gap), and the largest 1.9 eV. Counting unstable charges too, 27 of 424 states fell by over 0.1 eV. This record's search had one more round than was tested there, and how often that still misses a structure wasn't measured.", "At a charge of +3, +2, +1, 0 and −1, the search's last stage replaced its earlier state, for a gain of under 0.5 eV. That earlier state could still be the lower in a larger supercell or a hybrid.", "To scale any error here, 0.1 eV is 4.2% of this crystal's gap in HSE06. The tests and other runs of ours that the methods' notes cite mostly used earlier builds of the programs."], "on r²SCAN": ["Aligned by the mean electrostatic potential, HSE06's valence-band top lies 0.28 eV below r²SCAN's, and its conduction-band bottom 0.06 eV above r²SCAN's, whose gap is 2.06 eV with the supercell's settings. Unless it is said below, a deep level stays put while those edges move, so its depth changes by that edge's shift.", "With r²SCAN, VASP also relaxed the states that are stable or nearly so in a larger supercell, of 96 atoms whose images lie 13.7 Å apart, and corrected them likewise. That changed their energies by −0.05 eV at +2, 0.00 eV at +1, +0.04 eV at 0 and +0.08 eV at −1. The results include those changes, while the structures and the relaxation that follows a capture are the first cell's. Any other charge takes the change of the nearest one that was repeated. Counting from the valence-band top, the first cell alone gave (+1/0) at 1.73 eV; (0/−1) at 2.12 eV.", "At a charge of +1, it has 2 P at 2.29 to 2.38 Å and 1 Al at 2.35 Å, and one P atom has moved 0.7 Å away from it. At a charge of 0, with one unpaired electron and 39% of the atoms' spin on one Al, it has 2 P at 2.29 to 2.33 Å and 1 Al at 2.42 Å, and one Al atom has moved 1.1 Å away from it. At a charge of −1, it has 2 P at 2.31 Å and 1 Al at 2.47 Å, and one Al atom has moved 1.3 Å away from it.", "These energies put the crystal 12 meV per atom above its competing phases of other formulas, which is within the functional's error, so it is taken as level with them, which narrows the chemical potentials' range or fixes them. From its element at 0 K, whatever else that would form, it costs 0.06 eV less.", "Of that relaxation, 0.04 eV is the correction for the cell's size, mostly for the ions' polarisation beyond it. The motion and its forces are only those within the cell. By the forces that set off that motion, the phonons' mean energy is 28 meV, and so the Huang–Rhys factor is 16. That makes the band 0.27 eV wide at half its height in the cold, and 0.38 eV at 300 K. The two states' parabolas cross 0.96 eV up, which is the classical barrier to capture without light. Any error in HSE06's gap passes into these energies. Stiff modes rule the phonons' mean energy, so the Huang–Rhys factor is a lower bound. This isn't the light of a transition within Au's own d or f shells, which wasn't calculated. In our tests of an earlier version of this method in GaN, emission peaks were 0.15 to 0.9 eV too low, or 4 to 26% of its gap.", "Where Au has a partly filled d or f shell, its levels are less sure, since r²SCAN misplaces such a shell.", "These numbers aren't settled, and are only for information. With the Fermi level at the valence-band top, the formation energy came out at 2.51 eV at a charge of +3.", "HSE06 often makes so wide a gap too narrow, by a few tenths of an eV or, in the widest, by over 2 eV, so levels may lie further from one edge or both than is given, and one just inside the true gap may be missed. The edges' error also passes into the formation energies of charged states, and of those with a shallow or localised carrier.", "The chemical potentials rest on energies at 0 K in r²SCAN, by our DFT code, of the elements, the host and any competing phases, each relaxed within its symmetry and searched for lower magnetic states in small cells. Those phases were picked from lists of known and predicted crystals by earlier calculations and learned potentials' estimates, so one may have been missed. Unmeasured cells that seem to be only the host with a little of the guest weren't counted.", "The potentials depend on a compound of which our lists have no measured structure. If it isn't really so stable, the defect would usually cost less."], "on HSE06": ["Our DFT code then relaxed the perfect cell and five of the defect's structures in HSE06, on the same lattice. The perfect cell's atoms moved by up to 0.01 Å, which gained 0.00 eV, and the defect's structures were given the same moves beforehand. The valence-band top and the gap of 2.40 eV are HSE06's by our DFT code for the crystal's own cell, whose atoms were relaxed likewise, but on a k-mesh and with its symmetry kept. That hardly changed the gap.", "At each structure's end our DFT code searched for a lower electronic state, with the net spin free. The atoms were held in that search, so it can miss a state that is lower only once they have moved. For the states that count it found none more than 0.03 eV lower.", "With r²SCAN, VASP also relaxed the states that are stable or nearly so in a larger supercell, of 96 atoms whose images lie 13.7 Å apart, and corrected them likewise. That changed their energies by −0.05 eV at +2, 0.00 eV at +1, +0.04 eV at 0 and +0.08 eV at −1. HSE06 wasn't run in that cell, and its energies at those charges are given the same changes. Any other charge takes the change of the nearest one that was repeated.", "As the Fermi level rises through the gap, the defect's charge goes from +1 to 0, then −1. (+1/0) lies 1.79 eV above the valence-band top and 0.61 eV below the conduction-band bottom. (0/−1) lies 2.10 eV above the valence-band top and 0.31 eV below the conduction-band bottom.", "At a charge of +1, it has 2 P at 2.30 to 2.38 Å and 1 Al at 2.37 Å, and one P atom has moved 0.7 Å away from it. At a charge of 0, with one unpaired electron, it has 2 P at 2.30 to 2.33 Å and 1 Al at 2.43 Å, and one Al atom has moved 1.2 Å away from it. At a charge of −1, it has 2 P at 2.32 Å and 1 Al at 2.49 Å, and one Al atom has moved 1.3 Å away from it.", "The defect's own relaxation in HSE06 gained 0.02 eV at +3, 0.01 eV at +2, 0.01 eV at +1, 0.01 eV at 0 and 0.01 eV at −1.", "At a charge of 0 the defect can capture a hole from the valence-band top, which frees 1.79 eV. The atoms then move, by 6.1 amu^½ Å in mass-weighted distance, and give 0.46 eV to phonons, so the emission peaks at 1.33 eV. Of that relaxation, 0.03 eV is the correction for the cell's size, mostly for the ions' polarisation beyond it. The motion and its forces are only those within the cell. By the forces that set off that motion, the phonons' mean energy is 28 meV, and so the Huang–Rhys factor is 16. That makes the band 0.27 eV wide at half its height in the cold, and 0.38 eV at 300 K. The two states' parabolas cross 0.97 eV up, which is the classical barrier to capture without light. Any error in HSE06's gap passes into these energies. Stiff modes rule the phonons' mean energy, so the Huang–Rhys factor is a lower bound. This isn't the light of a transition within Au's own d or f shells, which wasn't calculated. This hybrid's light, as it's calculated here, wasn't checked against measurement.", "Where Au has a partly filled d or f shell, its levels are less sure, since its starting structures and spins come from semilocal functionals, and a hybrid too can misplace such a shell.", "HSE06 often makes so wide a gap too narrow, by a few tenths of an eV or, in the widest, by over 2 eV, so levels may lie further from one edge or both than is given, and one just inside the true gap may be missed."], "on DD-RSH-CAM": ["Our DFT code then relaxed the perfect cell and five of the defect's structures in DD-RSH-CAM, on the same lattice. The perfect cell's atoms hardly moved. The valence-band top and the gap of 2.55 eV are DD-RSH-CAM's by our DFT code for the crystal's own cell, whose atoms were relaxed likewise, but on a k-mesh and with its symmetry kept. That hardly changed the gap. DD-RSH-CAM's share of exact exchange falls from 100% at short range to 13% at long range, which is the inverse of the crystal's electronic permittivity, and is half way between at 0.4 Å.", "At each structure's end our DFT code searched for a lower electronic state, with the net spin free. The atoms were held in that search, so it can miss a state that is lower only once they have moved. For the states that count it found none more than 0.03 eV lower.", "With r²SCAN, VASP also relaxed the states that are stable or nearly so in a larger supercell, of 96 atoms whose images lie 13.7 Å apart, and corrected them likewise. That changed their energies by −0.05 eV at +2, 0.00 eV at +1, +0.04 eV at 0 and +0.08 eV at −1. DD-RSH-CAM wasn't run in that cell, and its energies at those charges are given the same changes. Any other charge takes the change of the nearest one that was repeated.", "As the Fermi level rises through the gap, the defect's charge goes from +1 to 0, then −1. (+1/0) lies 1.87 eV above the valence-band top and 0.68 eV below the conduction-band bottom. (0/−1) lies 2.16 eV above the valence-band top and 0.38 eV below the conduction-band bottom.", "That puts (+1/0) 0.62 eV and (0/−1) 0.24 eV below HSE06's conduction-band bottom.", "At a charge of +1, it has 2 P at 2.31 to 2.39 Å and 1 Al at 2.37 Å, and one P atom has moved 0.7 Å away from it. At a charge of 0, with one unpaired electron, it has 2 P at 2.30 to 2.34 Å and 1 Al at 2.43 Å, and one Al atom has moved 1.2 Å away from it. At a charge of −1, it has 2 P at 2.33 Å and 1 Al at 2.49 Å, and one Al atom has moved 1.3 Å away from it.", "The defect's own relaxation in DD-RSH-CAM gained 0.01 eV at +3, 0.01 eV at +2, 0.01 eV at +1, 0.01 eV at 0 and 0.01 eV at −1.", "At a charge of 0 the defect can capture a hole from the valence-band top, which frees 1.87 eV. The atoms then move, by 6.1 amu^½ Å in mass-weighted distance, and give 0.45 eV to phonons, so the emission peaks at 1.42 eV. Of that relaxation, 0.03 eV is the correction for the cell's size, mostly for the ions' polarisation beyond it. The motion and its forces are only those within the cell. By the forces that set off that motion, the phonons' mean energy is 28 meV, and so the Huang–Rhys factor is 16. That makes the band 0.26 eV wide at half its height in the cold, and 0.38 eV at 300 K. The two states' parabolas cross 1.1 eV up, which is the classical barrier to capture without light. Any error in DD-RSH-CAM's gap passes into these energies. Stiff modes rule the phonons' mean energy, so the Huang–Rhys factor is a lower bound. This isn't the light of a transition within Au's own d or f shells, which wasn't calculated. This hybrid's light, as it's calculated here, wasn't checked against measurement.", "Where Au has a partly filled d or f shell, its levels are less sure, since its starting structures and spins come from semilocal functionals, and a hybrid too can misplace such a shell."]}, "run_times": ["HSE06 single point, with a search for lower states, in our DFT code, 2 runs (48 to 49 atoms): 52 to 66 s each on 8 vCPUs (AMD EPYC).", "HSE06 relaxation, with a search for lower states, in our DFT code, 6 runs (48 to 49 atoms): 46 to 427 s each on 8 vCPUs (AMD EPYC, Intel Xeon).", "HSE06 band edges of the host in our DFT code (8 atoms): 6 s on 16 vCPUs (AMD EPYC).", "HSE06 relaxation of the host's own cell in our DFT code (8 atoms): 13 s on 8 vCPUs (AMD EPYC).", "HSE06 band edges of the host in our DFT code (8 atoms): 20 s on 8 vCPUs (Intel Xeon).", "DD-RSH-CAM single point, with a search for lower states, in our DFT code, 2 runs (48 to 49 atoms): 46 to 91 s each on 8 vCPUs (AMD EPYC).", "DD-RSH-CAM relaxation, with a search for lower states, in our DFT code, 6 runs (48 to 49 atoms): 46 to 388 s each on 8 vCPUs (AMD EPYC, Intel Xeon).", "DD-RSH-CAM band edges of the host in our DFT code (8 atoms): 7 s on 16 vCPUs (AMD EPYC).", "DD-RSH-CAM relaxation of the host's own cell in our DFT code (8 atoms): 36 s on 8 vCPUs (Intel Xeon).", "DD-RSH-CAM band edges of the host in our DFT code (8 atoms): 10 s on 8 vCPUs (AMD EPYC).", "HSE06 single point of a reference in our DFT code (1 atoms): 9 s on 8 vCPUs (AMD EPYC).", "r²SCAN single point, with a search for lower states, in our DFT code, 4 runs (48 to 49 atoms): 23 to 100 s each on 8 vCPUs (AMD EPYC, Intel Xeon).", "r²SCAN single point of a reference in our DFT code (1 atoms): 3 s on 8 vCPUs (AMD EPYC).", "G₀W₀ of the host in our DFT code (8 atoms): 8 s on 16 vCPUs (Intel Xeon).", "G₀W₀ of a doped supercell in our DFT code, 2 runs (49 atoms): 38 to 69 s each on 16 vCPUs (AMD EPYC, Intel Xeon)."]}